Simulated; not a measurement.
{"formula": "LiBaNpF8", "space_group": "P1", "property": "magnetic ground state among collinear orders", "method": {"name": "r²SCAN+U (U = 1 eV on Np)", "program": "dft", "known_error": "Our tests don't give its error for the magnetic order of a compound of Np or Pu, and it can choose the wrong order, or give one to a crystal that really has none."}, "notes": ["The moments are spins alone, and a site's is that within a sphere whose radius is about 0.4 of its atom's shortest bond.", "A label such as F6 counts that element's sites, in the structure's order.", "The values with spin–orbit coupling rest on a further run, with no atom moved and the spins started along c. All the others leave it out. A small change in an actinide's spin doesn't show that the coupling matters little.", "The moments on neptunium are the spins alone, without the orbital moment, which opposes the spin and is usually as large or larger. The real moments on neptunium, and their order, may be quite different, or they may vanish.", "With spin–orbit coupling a gap in r²SCAN+U is usually too narrow, so it needn't be nearer the real one than the gap without."], "caution": "Some of these results are doubtful; see the notes after them.", "structure": {"cell": {"a": 5.268, "b": 5.589, "c": 6.524, "alpha": 107.86, "beta": 100.02, "gamma": 102.72}, "sites": [["Li", "1a", 0, 0, 0], ["Ba", "1a", 0.7362, 0.2845, 0.4677], ["Np", "1a", 0.3353, 0.5669, 0.0389], ["F", "1a", 0.0013, 0.204, 0.8177], ["F", "1a", 0.0549, 0.6889, 0.8245], ["F", "1a", 0.1074, 0.3825, 0.2285], ["F", "1a", 0.2453, 0.925, 0.2289], ["F", "1a", 0.4165, 0.4456, 0.7104], ["F", "1a", 0.5323, 0.2863, 0.0448], ["F", "1a", 0.611, 0.7124, 0.3782], ["F", "1a", 0.6785, 0.87, 0.0601]], "relaxed_in": "r²SCAN+U (U = 1 eV on Np)", "starting_structure": "a calculated one, made by putting other elements into a structure from the Materials Project or the Crystallography Open Database and relaxing it with the learned potential PET-OMat"}, "values": {"magnetic_order": "ferromagnetic", "kind_of_order_is_decided_in_this_method": false, "net_moment_μB_per_formula_unit": 2.0, "magnetisation_T": 0.14, "site_moments_μB": {"Np": 1.75, "F6": -0.04}, "with_spin_orbit": {"sizes_of_spin_moments_μB": {"Np": 1.61}, "net_spin_moment_μB_per_formula_unit": 1.86}, "without_it_on_the_same_k_points": {"sizes_of_spin_moments_μB": {"Np": 1.75}, "net_spin_moment_μB_per_formula_unit": 2.0}, "list_of_orders": [{"order": "parallel spins", "energy_meV_per_magnetic_atom": 0}, {"order": "spins opposed in none of the Np–Np pairs at 5.27 Å, none at 5.59 Å and all at 6.52 Å", "energy_meV_per_magnetic_atom": 0.0}, {"order": "spins opposed in all of the Np–Np pairs at 5.27 Å, all at 5.59 Å and none at 6.52 Å", "energy_meV_per_magnetic_atom": 0.1}, {"order": "spins opposed in all of the Np–Np pairs at 5.27 Å, none at 5.59 Å and none at 6.52 Å", "energy_meV_per_magnetic_atom": 0.1}]}, "ground_state": {"method": "r²SCAN+U", "program": "dft", "energy_above_hull_meV_per_atom": 9}, "notes_on_the_results": {"notes": ["By their coarse meshes of k-points, the list's energies can be several meV off.", "The lowest orders that were compared lie within 1 meV per magnetic atom of each other, so in this method the crystal would order only below about 10 K, if at all, unless other pairs of spins couple more strongly.", "The crystal's relaxation moved far from the starting structure.", "The crystal's relaxation began in space group I-4 with 11 atoms in the primitive cell, and didn't keep that symmetry.", "The magnetic order is undecided, since the lowest states are too close to rank with confidence. One of them has opposed spins and no net moment, and the values are for another.", "This is the lowest state found from 12 collinear starts. The list's distances and energies, per Np, are from rougher runs with fewer k-points, on the structure relaxed from parallel spins. With the full k-points, and relaxed only where that promised a gain, the best other state lies within 0.1 meV per Np of it. In the rougher runs, an opposed order at +0.1 meV per Np has a gap in r²SCAN+U that is 0.08 eV wider than parallel spins'. The list leaves out further states, from +0.1 up.", "The electrons with a U may settle in several states, and this is the lowest that a search found in this cell. The orbitals with a U have less symmetry than the starting structure, and the atoms were free to follow. An order of f orbitals can distort a crystal far more here than it really does."]}}